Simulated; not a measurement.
{"formula": "BaAlSi4O3N5", "space_group": "Cmc2_1", "property": "Bader charges", "method": {"name": "r²SCAN, with Bader's analysis of the density", "program": "our DFT code", "known_error": "In our tests on over 100 crystals, our DFT code's and VASP's mean charges of an element differed by 0.01 e in the median, and by about 0.3 e at most, in perchlorates, where our DFT code's match a calculation with all the electrons."}, "notes": ["Sites are numbered by element in the order of the structure's list, and are given only where an element's atoms differ by 0.05 e or more.", "A Bader charge is not an oxidation state: in a salt it's usually smaller, and in an alloy it also counts how the atoms share the space.", "Our own script averages the atoms' charges, and gives any maximum of the density on a bond between two like atoms of a non-metal or metalloid to those atoms.", "The remaining notes are on the crystal's structure and ground state.", "The gap in r²SCAN is typically 20 to 30% too narrow, by our tests."], "values": {"mean_charges_e": {"Ba": 1.63, "Al": 2.55, "Si": 3.22, "O": -1.7, "N": -2.4}, "charges_of_unlike_sites_e": {"Si1": 3.24, "Si2": 3.18, "Si3": 3.23, "N1": -2.42, "N2": -2.42, "N3": -2.32, "N4": -2.41}, "mean_basin_volumes_Å3": {"Ba": 26.3, "Al": 3.6, "Si": 3.1, "O": 16.2, "N": 17.6}}, "structure": {"cell": {"a": 5.631, "b": 13.701, "c": 9.377}, "sites": [["Ba", "4a", 0, 0.0274, 0], ["Al", "4a", 0, 0.4714, 0.2712], ["Si", "4a", 0, 0.2891, 0.0607], ["Si", "4a", 0, 0.2976, 0.5029], ["Si", "8b", 0.2488, 0.3279, 0.7826], ["O", "4a", 0, 0.4, 0.1165], ["O", "8b", 0.2471, 0.4468, 0.7622], ["N", "4a", 0, 0.1999, 0.3788], ["N", "4a", 0, 0.2908, 0.875], ["N", "4a", 0, 0.4076, 0.4349], ["N", "8b", 0.2484, 0.2235, 0.1139]], "relaxed_in": "r²SCAN", "starting_structure": "a calculated one from the Open Quantum Materials Database"}, "ground_state": {"method": "r²SCAN", "program": "our DFT code", "energy_above_hull_meV_per_atom": 40, "magnetic_order": "none"}, "run_times": {"this_property": ["Our DFT code, r²SCAN single point with Bader charges (28 atoms, 120 k-points): 22 s on 16 vCPUs (AMD EPYC)."]}}